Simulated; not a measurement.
{"formula": "TiNbNi", "space_group": "Ima2", "property": "relaxed structure and formation energy", "method": {"name": "r²SCAN", "program": "dft", "known_error": "On alloys and other crystals with few anions or none in our tests, it missed measured formation enthalpies by 0.05 eV per atom and volumes by 1.5% on average. Its competing phases and elements may have used any of our builds. Put on one zero, their energies agreed within 0.13 meV per atom in nine of ten, but about one magnetic run in fifty ended in another state."}, "notes": ["A learned potential took the relaxation's first steps, and DFT finished it. No distortion of lower symmetry was looked for, except any that an order of spins or orbitals brings, so the crystal may be unstable against one.", "The hull is built from a list of measured and predicted phases of these elements, in the same method. Most of those were relaxed by a learned potential and then loosely by DFT, which in a few left the potential's cell as it was.", "In our tests the cohesive energies of 22 transition metals missed by 0.4 eV per atom on average, and a compound carries its elements' errors in proportion.", "The states at the Fermi level are averaged over about 0.1 eV.", "The formation energy is relative to ω-Ti (lower in r²SCAN than its usual form), bcc Nb and ferromagnetic fcc Ni."], "values": {"formation_energy_eV_per_atom": -0.231, "energy_above_hull_meV_per_atom": 36, "cohesive_energy_eV_per_atom": 5.49, "band_gap_eV": 0.0, "states_at_fermi_level_per_eV_per_atom": 0.99, "unenhanced_sommerfeld_coefficient_mJ_per_K2_per_mol_of_atoms": 2.33, "density_g_per_cm3": 7.33, "volume_Å3_per_atom": 15.05, "magnetic_order": "none", "dimensions_of_bonding": 3, "is_polar": true, "nearest_neighbours_Å": {"Ni–Ni": 2.43, "Ti–Ni": 2.58, "Nb–Ni": 2.6}, "neighbours": {"Ti": "4 Ni (2 at 2.58 and 2 at 2.60 Å), 7 Nb at 2.73 to 3.27 Å and 4 Ti (2 at 3.11 and 2 at 3.24 Å)", "Nb": "4 Ni (2 at 2.60 and 2 at 2.61 Å), 7 Ti at 2.73 to 3.27 Å and 4 Nb (2 at 3.08 and 2 at 3.26 Å)", "Ni": "2 Ni at 2.43 Å, 4 Ti (2 at 2.58 and 2 at 2.60 Å) and 4 Nb (2 at 2.60 and 2 at 2.61 Å)"}, "lowest_mixture_of_other_formulas": [{"formula": "TiNi", "space_group": "Cmcm", "share_of_atoms": 0.667, "formation_energy_eV_per_atom": -0.4, "structure_is_from": "the Materials Project"}, {"formula": "Nb", "share_of_atoms": 0.333}], "energy_above_that_mixture_meV_per_atom": 36}, "structure": {"cell": {"a": 4.856, "b": 6.092, "c": 6.106}, "sites": [["Ti", "4b", 0.25, 0.1598, 0], ["Nb", "4b", 0.25, 0.6557, 0.1836], ["Ni", "4a", 0, 0, 0.3377]], "relaxed_in": "r²SCAN", "before_relaxation": {"source": "a calculated one from the Alexandria database", "space_group": "Ima2", "cell": {"a": 4.867, "b": 6.148, "c": 6.15}, "sites": [["Ti", "4b", 0.25, 0.1602, 0], ["Nb", "4b", 0.25, 0.6541, 0.1845], ["Ni", "4a", 0, 0, 0.3371]]}}, "notes_on_the_results": {"notes": ["Another structure of this formula, one from Alexandria in space group Fmmm, lies 14 meV per atom below the crystal. That structure has a formation energy of −0.245 eV per atom and 15.1 Å³ per atom, and is listed with 6 atoms in its primitive cell. On its own mesh of k-points, that structure's gap is zero in r²SCAN.", "No lower state came from starting with parallel or opposed spins."]}, "run_times": {"relaxation_and_ground_state": ["The learned potential PET-OMat, first guess at the structure, which DFT may not use (6 atoms): 10 s on 4 vCPUs (AMD EPYC).", "r²SCAN single point, 13 runs: from 8 s (6 atoms, 360 k-points, light settings) to 34 s (12 atoms, 160 k-points, spin-polarised, light settings) on 4 vCPUs (AMD EPYC), summing to 4.2 min.", "r²SCAN single point, 4 runs (spin-polarised, light settings): from 13 s (6 atoms, 320 k-points) to 18 s (12 atoms, 180 k-points) on 16 vCPUs (AMD EPYC), summing to 62 s.", "r²SCAN relaxation (6 atoms, 384 k-points, 6 steps): 26 s on 4 vCPUs (AMD EPYC).", "r²SCAN single point with band energies (6 atoms, 500 k-points, bands at 390 k-points): 11 s on 16 vCPUs (AMD EPYC).", "Together these used 39 vCPU-minutes."]}}